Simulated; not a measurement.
{"material": "amorphous SiO₂/largely crystalline HfO₂ with an oxide layer of 75% Ca and 25% V", "family": "dipole layers between amorphous silica and largely crystalline hafnia", "design": {"dopant": "Ca", "codopant": "V", "share": 25}, "added_cations_1e14_per_cm2": {"Ca": 5.44, "V": 1.81}, "method": "Learned potentials made this structure. NEP89 quenched the two films, and PET-MAD relaxed them, and then, with every mass set to 25 u, melted the middle of the stack at 5000 K, held it at 3200 K for 4.5 ps, cooled it to 1400 K in 9 ps and then to 100 K, and relaxed it. r²SCAN at 500 eV (PAW, Γ point, dipole correction) then relaxed it for up to 12 steps, towards 0.12 eV/Å. Atoms tagged 0 stayed where the potentials put them, and those tagged 2 moved as one body. The undoped stacks' and crystalline oxides' values were calculated beforehand in the DFT code, with the same PAW files. A threshold shift is the vacuum step of a blank, which is the same stack with a layer of HfO₂, less this stack's.", "check_against_measurements": "This method missed its check: for six elements, differences between mean shifts were 0.32 V off, where 0.25 was allowed and predicting no change gives 0.44. That supports a large change's direction, and not its size. The other quantities are unchecked. No measured shift was compared for Ca. No measured shift was compared for V.", "limits": "There is no silicon channel, gate metal or fixed charge, and the layer was put at the interface by hand. The potentials have no explicit long-range electrostatics. PET-MAD's energies favour large dipoles more than r²SCAN's do, so it probably exaggerates differences between layers. The slab's free faces can set its gap. The melt's height is fixed by an assumed volume for each oxide, which the added thickness mostly repeats.", "note": "This is one small glass. Its step scatters from glass to glass by 0.6 to 1.2 V, depending on the layer, so only the mean of many is a prediction. A state's shares are as the DFT code divides it among the atoms, and another division would give other shares.", "zero_of_the_shifts": "The blank only adds HfO₂ to HfO₂, which should shift nothing, yet its vacuum step lies 0.26 ± 0.05 V from that of the stack with no layer, for an unknown cause. So the zero of these shifts is unsure by about that much, and those from the blank were mostly more negative than the measured ones.", "threshold_shift_of_all_cells_V": {"mean": -0.585, "standard_error": 0.078, "cells": 127, "mean_from_the_stack_with_no_layer": -0.326}, "r2SCAN": {"vacuum_step_hafnia_less_silica_eV": -1.266, "slab_gap_eV": 2.459, "highest_filled_state_shares": {"O": 0.93, "Si": 0.01, "Hf": 0.05, "Ca": 0.01, "V": 0.0}, "lowest_empty_state_shares": {"O": 0.28, "Si": 0.0, "Hf": 0.04, "Ca": 0.0, "V": 0.68}, "threshold_shift_V": -0.429, "largest_force_left_eV_per_angstrom": 0.47, "dopants": {"Ca": {"effective_coordination_number": 4.79, "oxygen_bond_angstrom": 2.316, "share_of_its_oxygens_on_Si": 0.61, "share_of_its_oxygens_on_Hf": 0.3}, "V": {"effective_coordination_number": 3.78, "oxygen_bond_angstrom": 1.704, "share_of_its_oxygens_on_Si": 0.0, "share_of_its_oxygens_on_Hf": 0.62}}, "Si_O_Si_bridges": 43, "oxygens_on_one_Si": 10, "O_O_bonds": 0}, "structure_from_the_learned_potentials": {"cell_angstrom": [10.5, 10.5, 29.0], "elements": "O O O O O Si Si O O O O O O O Si O O Si O O O Si Si Si Si O O Si O O O Si O Si O O O O O O O Si O O O Si O Si O O Si Si O O Si O Si O O Si Si O O O Si O Si O O Si O Si O O O O Hf Hf O Hf Hf O O O O O O O O Hf O O Hf Hf O Hf O Hf Hf O O O Hf O Hf Hf O Hf O Hf O O O O Hf O Hf Hf O Hf O Hf O Hf O O O O O O O O O O O O O O O Hf Hf Hf O O O Ca O O O O O Ca Ca V O O V O O Ca Ca O Ca", "tags": "0001000011000001111000010111010011111001001001101011111011010011100111102112122122111112222121222111112112221121221212221112111222121122212121121111111111111111111", "positions_angstrom": [[8.595, 2.858, 5.254], [7.49, 2.323, 7.564], [4.572, 2.184, 7.849], [5.585, 9.094, 9.324], [8.938, 7.068, 8.506], [7.246, 3.088, 6.155], [4.482, 1.883, 6.26], [7.182, 4.684, 6.438], [7.438, 3.405, 11.752], [7.383, 7.92, 10.587], [0.291, 10.341, 7.919], [3.583, 8.041, 5.802], [9.866, 8.601, 6.212], [5.073, 6.066, 6.366], [10.054, 2.414, 5.856], [10.075, 4.271, 11.686], [2.92, 8.8, 13.096], [4.124, 2.001, 9.421], [5.348, 2.731, 10.174], [5.875, 2.416, 5.575], [7.478, 7.368, 6.404], [3.532, 6.531, 6.406], [8.811, 2.454, 8.486], [6.4, 9.23, 10.758], [6.568, 6.095, 6.941], [8.765, 3.715, 9.446], [2.605, 2.399, 10.041], [3.644, 5.134, 11.522], [2.935, 6.519, 7.927], [4.007, 6.594, 12.078], [10.207, 0.818, 5.518], [3.209, 9.513, 6.39], [2.128, 4.809, 12.058], [0.297, 10.282, 11.554], [0.105, 1.493, 11.494], [3.559, 5.017, 9.895], [8.956, 1.134, 9.355], [2.65, 5.409, 5.593], [6.499, 6.269, 8.562], [4.091, 0.451, 9.853], [4.184, 0.282, 6.014], [2.167, 3.931, 6.134], [1.037, 5.592, 9.793], [8.343, 9.506, 8.031], [10.048, 2.59, 7.466], [7.72, 6.724, 9.55], [4.844, 4.268, 12.153], [9.527, 10.202, 8.928], [8.177, 5.74, 10.756], [0.786, 3.398, 5.43], [3.791, 8.175, 11.933], [1.791, 1.699, 11.308], [10.054, 9.517, 10.298], [3.265, 8.41, 10.396], [0.756, 5.455, 11.427], [2.064, 4.099, 7.768], [3.983, 9.414, 9.358], [1.905, 0.039, 11.21], [1.741, 9.798, 5.794], [8.607, 4.197, 10.961], [8.673, 8.107, 7.236], [3.147, 9.31, 7.992], [0.356, 6.769, 12.209], [7.341, 10.353, 11.306], [9.868, 1.106, 16.189], [3.262, 2.797, 5.729], [2.335, 5.307, 8.839], [5.258, 8.944, 11.936], [5.591, 1.818, 12.69], [5.8, 3.024, 11.712], [10.371, 9.552, 12.891], [0.245, 10.005, 6.328], [4.011, 2.732, 23.679], [10.398, 4.538, 17.743], [2.42, 4.399, 17.687], [1.569, 2.732, 23.74], [8.603, 8.357, 16.295], [2.719, 4.481, 23.314], [9.219, 7.981, 21.725], [9.456, 7.836, 19.552], [0.13, 6.23, 22.215], [9.26, 9.736, 23.676], [5.205, 6.248, 20.113], [1.988, 6.729, 16.14], [0.929, 8.168, 18.574], [5.234, 9.681, 20.135], [4.98, 7.776, 14.868], [9.259, 2.735, 23.678], [6.818, 2.733, 23.732], [2.718, 0.981, 23.313], [6.499, 0.984, 21.914], [7.569, 0.625, 19.216], [7.965, 4.483, 23.307], [3.867, 4.442, 19.328], [1.569, 9.729, 23.738], [0.132, 2.733, 22.209], [9.221, 0.989, 21.722], [1.26, 6.188, 17.833], [1.062, 2.815, 17.883], [9.398, 1.885, 17.574], [6.807, 9.484, 16.461], [2.871, 9.732, 19.357], [2.718, 7.98, 23.315], [2.636, 2.593, 19.267], [8.934, 5.372, 16.25], [5.38, 6.233, 22.205], [6.494, 4.484, 21.916], [7.965, 7.982, 23.307], [2.268, 9.693, 16.707], [6.296, 9.901, 18.389], [3.971, 0.984, 21.728], [5.169, 7.912, 18.074], [6.818, 6.234, 23.731], [4.012, 9.736, 23.685], [9.178, 4.663, 19.534], [3.97, 7.987, 21.728], [3.979, 1.154, 19.604], [7.968, 0.984, 23.305], [1.247, 0.982, 21.924], [0.134, 9.731, 22.209], [0.062, 6.095, 20.009], [9.423, 0.985, 19.492], [2.784, 6.348, 19.244], [5.381, 2.733, 22.206], [0.902, 0.807, 18.558], [9.128, 1.319, 14.794], [10.22, 2.857, 19.94], [1.245, 4.484, 21.928], [1.571, 6.23, 23.746], [4.014, 6.233, 23.682], [7.866, 4.632, 18.004], [6.819, 9.734, 23.733], [10.093, 9.694, 20.119], [7.881, 8.424, 18.455], [9.216, 4.489, 21.723], [3.967, 4.487, 21.725], [9.26, 6.232, 23.687], [5.058, 2.821, 20.079], [1.247, 7.977, 21.926], [3.959, 7.924, 19.655], [5.38, 9.734, 22.21], [6.608, 6.291, 18.408], [9.518, 7.116, 15.024], [6.496, 7.984, 21.916], [7.246, 6.626, 16.444], [7.48, 0.755, 13.326], [9.389, 4.227, 14.852], [5.439, 10.489, 14.46], [2.289, 2.153, 12.748], [4.92, 0.754, 17.969], [0.859, 1.916, 16.059], [4.166, 6.256, 16.209], [0.188, 2.782, 13.813], [1.56, 9.732, 18.138], [9.875, 9.97, 16.565], [7.627, 8.81, 14.198], [6.054, 9.035, 14.918], [5.1, 4.992, 17.886], [8.002, 6.295, 19.922], [3.778, 0.489, 13.115], [8.897, 7.818, 12.544], [9.699, 6.933, 17.554], [1.181, 7.893, 14.215]]}, "structure_after_r2SCAN": {"cell_angstrom": [10.5, 10.5, 29.0], "elements": "O O O O O Si Si O O O O O O O Si O O Si O O O Si Si Si Si O O Si O O O Si O Si O O O O O O O Si O O O Si O Si O O Si Si O O Si O Si O O Si Si O O O Si O Si O O Si O Si O O O O Hf Hf O Hf Hf O O O O O O O O Hf O O Hf Hf O Hf O Hf Hf O O O Hf O Hf Hf O Hf O Hf O O O O Hf O Hf Hf O Hf O Hf O Hf O O O O O O O O O O O O O O O Hf Hf Hf O O O Ca O O O O O Ca Ca V O O V O O Ca Ca O Ca", "tags": "0001000011000001111000010111010011111001001001101011111011010011100111102112122122111112222121222111112112221121221212221112111222121122212121121111111111111111111", "positions_angstrom": [[8.595, 2.858, 5.254], [7.49, 2.323, 7.564], [4.572, 2.184, 7.849], [5.606, 9.017, 9.274], [8.938, 7.068, 8.506], [7.246, 3.088, 6.155], [4.482, 1.883, 6.26], [7.182, 4.684, 6.438], [7.358, 3.444, 11.784], [7.574, 8.048, 10.447], [0.291, 10.341, 7.919], [3.583, 8.041, 5.802], [9.866, 8.601, 6.212], [5.073, 6.066, 6.366], [10.054, 2.414, 5.856], [9.993, 4.258, 11.58], [3.16, 9.12, 13.027], [4.189, 1.962, 9.418], [5.293, 2.726, 10.311], [5.875, 2.416, 5.575], [7.478, 7.368, 6.404], [3.532, 6.531, 6.406], [8.811, 2.454, 8.486], [6.421, 9.173, 10.706], [6.568, 6.095, 6.941], [8.646, 3.729, 9.422], [2.655, 2.356, 9.929], [3.508, 5.18, 11.582], [2.935, 6.519, 7.927], [3.536, 6.633, 12.321], [10.207, 0.818, 5.518], [3.209, 9.513, 6.39], [2.016, 4.594, 11.998], [0.388, 10.256, 11.441], [0.274, 1.461, 11.431], [3.524, 5.128, 9.96], [8.983, 1.145, 9.371], [2.65, 5.409, 5.593], [6.499, 6.269, 8.562], [4.204, 0.415, 9.821], [4.184, 0.282, 6.014], [2.167, 3.931, 6.134], [0.974, 5.492, 9.693], [8.343, 9.506, 8.031], [10.048, 2.59, 7.466], [7.718, 6.747, 9.523], [4.799, 4.433, 12.192], [9.527, 10.202, 8.928], [8.088, 5.769, 10.762], [0.786, 3.398, 5.43], [3.889, 8.212, 11.954], [1.979, 1.525, 11.176], [9.975, 9.486, 10.304], [3.379, 8.357, 10.407], [0.713, 5.354, 11.304], [2.064, 4.099, 7.768], [4.018, 9.384, 9.341], [1.91, -0.09, 10.85], [1.741, 9.798, 5.794], [8.494, 4.214, 10.935], [8.673, 8.107, 7.236], [3.147, 9.31, 7.992], [0.492, 6.742, 11.988], [7.111, 10.449, 11.258], [10.286, 1.21, 15.77], [3.262, 2.797, 5.729], [2.335, 5.307, 8.839], [5.497, 8.437, 11.865], [5.537, 2.057, 13.022], [5.702, 3.092, 11.847], [10.608, 9.51, 12.8], [0.245, 10.005, 6.328], [4.454, 2.91, 23.167], [10.813, 4.698, 17.275], [2.855, 4.531, 17.133], [2.012, 2.91, 23.227], [8.997, 8.514, 15.835], [3.162, 4.659, 22.802], [9.662, 8.159, 21.213], [9.889, 8.014, 19.037], [0.573, 6.408, 21.703], [9.702, 9.914, 23.163], [5.606, 6.378, 19.602], [2.356, 6.729, 15.619], [1.435, 8.357, 17.963], [5.635, 9.917, 19.637], [5.283, 7.54, 14.716], [9.702, 2.913, 23.166], [7.26, 2.911, 23.22], [3.16, 1.159, 22.801], [6.941, 1.161, 21.402], [8.025, 0.796, 18.747], [8.408, 4.66, 22.794], [4.308, 4.616, 18.836], [2.012, 9.907, 23.226], [0.575, 2.911, 21.697], [9.664, 1.167, 21.209], [1.682, 6.339, 17.36], [1.472, 2.974, 17.424], [9.858, 2.048, 17.125], [7.199, 9.652, 15.985], [3.31, 9.903, 18.756], [3.161, 8.158, 22.803], [3.072, 2.769, 18.768], [9.312, 5.512, 15.818], [5.823, 6.411, 21.693], [6.937, 4.661, 21.403], [8.408, 8.16, 22.795], [2.754, 10.014, 16.087], [6.732, 10.09, 17.902], [4.414, 1.161, 21.215], [5.679, 8.154, 17.698], [7.261, 6.412, 23.219], [4.454, 9.913, 23.173], [9.585, 4.843, 19.054], [4.412, 8.165, 21.216], [4.424, 1.321, 19.092], [8.411, 1.161, 22.793], [1.69, 1.16, 21.411], [0.576, 9.908, 21.696], [0.493, 6.272, 19.505], [9.872, 1.13, 19.025], [3.205, 6.505, 18.754], [5.824, 2.911, 21.694], [1.375, 0.969, 18.069], [9.433, 1.362, 14.439], [10.683, 3.028, 19.435], [1.688, 4.662, 21.416], [2.014, 6.408, 23.234], [4.457, 6.411, 23.17], [8.245, 4.783, 17.561], [7.262, 9.912, 23.221], [10.585, 9.852, 19.612], [8.357, 8.659, 17.956], [9.659, 4.667, 21.21], [4.41, 4.665, 21.213], [9.702, 6.41, 23.174], [5.504, 2.998, 19.556], [1.689, 8.155, 21.414], [4.357, 8.119, 19.143], [5.823, 9.912, 21.697], [6.975, 6.455, 17.918], [9.884, 7.19, 14.616], [6.939, 8.162, 21.404], [7.678, 6.836, 16.02], [7.49, 0.874, 13.22], [9.626, 4.286, 14.466], [5.6, 10.208, 14.042], [2.517, 1.942, 12.604], [5.354, 0.947, 17.433], [1.276, 2.031, 15.57], [4.31, 5.664, 15.412], [0.406, 2.853, 13.42], [1.994, 9.931, 17.52], [10.378, 10.1, 16.206], [7.867, 8.717, 13.844], [6.31, 8.839, 14.609], [5.482, 5.156, 17.342], [8.423, 6.498, 19.408], [3.633, 0.649, 13.97], [9.114, 7.828, 12.261], [10.138, 7.1, 17.105], [1.467, 7.827, 13.813]]}, "run_times": ["melt and quench of 2 cells with the learned potential PET-MAD, 64 runs (163 atoms): 2,409 to 5,309 s each on 4 vCPUs (AMD EPYC, Intel Xeon).", "r²SCAN relaxation, 127 runs (163 atoms): 123 to 1,104 s each on 16 vCPUs (AMD EPYC, Intel Xeon).", "HSE06 single point, 4 runs (163 atoms): 705 to 958 s each on 16 vCPUs (AMD EPYC, Intel Xeon)."]}